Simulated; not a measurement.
{"formula": "V7Ge", "space_group": "I4/mmm", "property": "electron–phonon coupling and superconductivity", "method": {"name": "An attempt at harmonic phonons and their coupling to the electrons by linear response in r²SCAN, without spin–orbit coupling, and then at the isotropic Eliashberg equations, with an assumed μ* of 0.13, the conventional value (arXiv:cond-mat/9604124), which we take at the phonons' root mean square energy", "program": "dft", "known_error": "In our tests on 39 superconductors it gave 0.3 to 5.5 times the measured transition temperature, and typically 1.3 times, on 20 its λ was typically 1.5 times the value inferred from experiment, and a few metals that hardly superconduct, or don't, got transitions of up to 12 K."}, "notes": ["Spin fluctuations are left out, and if they are strong here they would lower the transition, or remove it.", "In our test, V and two compounds of Ni got three to five times their measured transitions, and other crystals that are rich in V, Cr or Ni may too."], "caution": "Some of these results are doubtful; see the notes after them.", "values": {"electron_phonon_coupling_lambda": null, "superconducting_temperature_K": null}, "structure": {"cell": {"a": 4.239, "c": 12.024}, "sites": [["V", "2a", 0, 0, 0], ["V", "4e", 0, 0, 0.2492], ["V", "8g", 0, 0.5, 0.1307], ["Ge", "2b", 0, 0, 0.5]], "relaxed_in": "r²SCAN", "starting_structure": "a calculated one from the Alexandria database"}, "ground_state": {"method": "r²SCAN", "program": "dft", "energy_above_hull_meV_per_atom": 55, "magnetic_order": "antiferromagnetic"}, "notes_on_the_results": {"notes": ["No value is given. The ground state has moments, which a run in PBEsol didn't keep, and this calculation is of the crystal without them.", "The run's numbers follow all the same. They may be far off.", "The DFT code relaxed the crystal again in r²SCAN, where its volume is 1.0% smaller. Linear response gave its harmonic phonons and their coupling to the electrons, on a mesh that stands for a supercell 12 Å wide. The electrons' smearing of 0.4 eV, with which the phonons were calculated, can hide a weak charge-density wave. For the sums over the Fermi surface, the phonons and their coupling were interpolated onto a much denser mesh.", "Coupling: λ = 1.05, with 1.33 states per eV per atom at r²SCAN's Fermi level. The density of states is averaged over much less than 0.1 eV, and a mean over that range differs from it. The phonons that couple have a logarithmic mean of 20.0 meV and a root mean square of 23.0 meV, so λ⟨ω²⟩ = 558 meV². That product goes inversely as the mass of the atoms that move, so it weighs light atoms most, and compares the strength of scattering only between crystals of like masses. The highest phonon is 38.2 meV.", "Phonons under 20.4 meV give half of λ. By wavevector, the 45% of the zone that couples most strongly gives half. The three lowest of the 24 branches give 22%. By the atoms that move, V gives 0.90 and Ge gives 0.16.", "Transition: the isotropic Eliashberg equations give 15.1 K with an assumed repulsion of μ* = 0.13 at the phonons' root mean square energy, 17.9 K with 0.10 and 12.5 K with 0.16. McMillan's formula gives 15.1 K, and Allen and Dynes's 16.0 K.", "The anisotropic equations, which let the gap vary over the Fermi surface as it can in a clean crystal, and follow the density of states away from the Fermi level, give 15.9 K. At a quarter of that temperature, the middle 90% of the states at the Fermi level have gaps of 2.01 to 2.95 meV, a spread of 35% of their mean.", "The coupling makes the electrons 1 + λ = 2.05 times as heavy, and with that their heat capacity over the temperature is γ = 51.59 mJ/(mol K²) per formula unit. The bands alone give a plasma energy of E = 3.5 eV and a Fermi speed of v = 0.21 × 10⁶ m/s, in the mean over directions. Without defects, the London penetration depth is then ħc√(1 + λ)/E = 82 nm. Mitrović's fit gives a superconducting gap of Δ = 2.54 meV for the isotropic transition, and so a coherence length of ħv/(πΔ(1 + λ)) = 8.58 nm.", "With an eighth of the points on the mesh for the Fermi surface, λ comes out within 1%, and the transition within 0.1 K. The full mesh's density of states is within 3% of the converged one. The phonons' own mesh wasn't refined. At q = (0.5, 0, 0.5) in the reciprocal axes of the cell that is given, where a distortion would double the primitive cell, the phonons are merely interpolated, so an instability there could be missed.", "The remaining notes are on the crystal's structure and ground state.", "The crystal lies 55 meV per atom above another structure of this formula, one built by analogy with a form of V₆CrGe, in space group Pm-3.", "Only some starts reach its moments, and DFT often gives such a metal moments that the real one lacks, so this one's may not be real.", "In its magnetic order, a distortion strains the crystal by up to 0.6% and shifts atoms by up to 0.02 Å, which is averaged out in the structure that is given."]}, "run_times": {"this_property": ["r²SCAN single point, 2 runs (8 atoms): 8 s (100 k-points) and 20 s (864 k-points) on 4 vCPUs (Intel Xeon).", "r²SCAN relaxation (8 atoms, 400 k-points, 5 steps): 21 s on 4 vCPUs (Intel Xeon).", "r²SCAN DFPT electron–phonon coupling with its ground state, Boltzmann resistivity and Eliashberg equations (8 atoms, 432 k-points, 16-point q-mesh, 8,192-point fine k- and q-mesh): 70 min on 60 vCPUs (Intel Xeon).", "Together these used 70 vCPU-hours."]}}